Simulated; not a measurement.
{"reaction": "[Mn(C₂H₃O₂)(H₂O)₄]⁺ + H₂O ⇌ [Mn(C₂H₃O₂)(OH)(H₂O)₄] + H⁺", "what": "Loss of a proton from Mn(II) with 1 × acetate, at a net charge of +1", "ligand": {"name": "acetate", "as_a_neutral_molecule": "C₂H₄O₂", "SMILES_without_its_movable_protons,_and_with_its_donors_numbered": "[O-:1]C(C)=[O:2]"}, "about": "An equilibrium in water at 25 °C and infinite dilution, of the sort that decides what wet etches, cleans and polishes dissolve and keep in solution. A complex here has one central atom, and is given in its lowest form found, with whatever number of bound waters that has. Ions and ligands are crossed to fill series, so many of these species would really precipitate, polymerise or react further, or form too slowly to be seen, and none of that is considered.", "series": ["Loss of a proton from M(II) with 1 × acetate, at a net charge of +1", "Loss of a proton from Mn(II) with 1 × L, at a net charge of +1", "Loss of a proton from Mn(II) with n × acetate, at a net charge of +2 − n", "Loss of a proton from Mn(II) with 1 × acetate, at a net charge of q"], "method": {"solvent": "There are two models of the water, both inside a continuum. The fuller one gives each solute 12 explicit outer waters, beyond any that are bound to its centre. The other has no outer waters. The continuum has no hydrogen bonds, and hydrates small or highly charged ions too weakly, so without outer waters a reaction that neutralises charge is often too favourable by many powers of ten.", "structures": "The learned potential OrbMol-v2, with a cheap continuum and corrections from DFT, searched the number of bound waters, the donors, the protons' places, the shape and the conformation. The lowest forms were then relaxed in B3LYP-D4 by PySCF, in C-PCM water with SMD's radii, with def2-SVP on H to F, def2-TZVP on heavier atoms (less the main groups' f functions), and diffuse functions on N, chalcogens and halogens. They were ranked by their free energy in ωB97M-V, the main method, less 8 kJ/mol for each bound water, which is our estimate of its gain from outer waters. The lowest was given outer waters, as were any close second and any likely form with one or two more bound waters, which may last only among outer ones. The lowest of those was then taken, by that method and the potential's vibrations, or by DFT's own where those were in doubt. It's used in every method. The model with no outer waters uses the form from which that cluster was begun, which needn't be its own lowest. Except under its clusters, a species is described below as it is with no outer waters.", "outer_waters": "The learned potential searched about 250 arrangements of the outer waters on that form, and B3LYP-D4 relaxed the whole of the likeliest cluster in which the solute keeps its protons and ligands. Its vibrations are from one-sided differences of DFT's forces, less the potential's estimate of their anharmonic error. A solute X has the chemical potential of X(H₂O)₁₂, less that of (H₂O)₁₂ at a twelfth of the liquid's concentration. One minimum so stands for the liquid's many arrangements. Bound waters may come off as it relaxes, which leaves more than 12 outer ones, and those further ones are subtracted at water's own chemical potential. The solute's conformation isn't searched again among the waters, so it may keep an inner hydrogen bond that they would really open. A free ligand, or an ion with only water's ligands, usually has the mean of two or three independent searches. Any CCSD(T) value with outer waters is ωB97M-V's, plus what CCSD(T) changes in the reaction without them, in which each proton is for this counted as H₃O⁺ less H₂O. There is none if a species has another form among the waters.", "free_energies": "All methods share the terms for nuclear motion: a rigid rotor with B3LYP-D4's unscaled harmonic vibrations, from differences of its forces, with Grimme's free-rotor entropy for modes under about 100 cm⁻¹. Small imaginary wavenumbers, which waters' nearly free turns often give, count as real. The terms include the spin's multiplicity and the symmetry number, which for a complex and its clusters is that of its donors on the nearest ideal polyhedron, halved if it's chiral and its ligand isn't. A linear complex has the whole molecule's, if that is larger. Other forms, conformers and orbital degeneracy aren't counted. Solutes are at 1 mol/L, and water is the pure liquid.", "further_searches": "DFT also relaxed a form of [Mn(C₂H₃O₂)(OH)(H₂O)₄] that was taken from a like ion or from a second search, and compared it with outer waters.", "energies": "Final energies are single points by PySCF, in the def2-TZVPD basis with density fitting, in SMD's continuum of water at 25 °C, with SMD18's radii for Br and I and at least 2 Å for each metal. Elements past Kr have def2's scalar-relativistic core potentials, and there is no other relativity, no spin–orbit coupling and no counterpoise correction. The second continuum is C-PCM, with 1.2 times the van der Waals radii (1.32 Å for H, and at least 2.4 Å for metals) and no surface tensions. The values in a vacuum are on the same structures. There most ions with two or more negative charges don't bind their last electrons, which only the basis holds in. Open shells are unrestricted. Several fillings of the centre's open shell were tried where its levels lie close.", "water": "With outer waters, a water molecule's chemical potential is the step from (H₂O)₁₂ to (H₂O)₁₃, by the means of about 16 searches of each. Without them, it's that of one molecule in the continuum, at 55.34 mol/L.", "protons": "With outer waters, the proton's chemical potential is calculated, as the step from (H₂O)₁₂ to H⁺(H₂O)₁₂. Without them it isn't calculated: its hydration free energy is −1112.5 kJ/mol, which Tissandier and colleagues derived from measurements (as given by Kelly, Cramer and Truhlar, J. Phys. Chem. B 111, 408).", "properties": "Charges, spins and Wiberg's bond orders are of ωB97M-V's orbitals in SMD, in intrinsic atomic orbitals that are built on the free atoms' Hartree–Fock orbitals. The frontier levels are that calculation's too, where the lowest empty one is often a diffuse state, and the dipole is about the centre of mass.", "tests": "Of 464 species that were searched again with twice the starts, 13 came out over 14 kJ/mol lower with outer waters, which is 2.5 powers of ten in a constant, and 13 as much higher. The largest fall was 25 kJ/mol. Of 925 searches of outer waters on ions that had several, 1 ended over 25 kJ/mol above their middle one, or the lower of two. Such a stray is left out, but wouldn't be noticed in a complex with a ligand, which nearly always has only one. In 189 reactions with no outer waters, ωB97M-V/def2-QZVPPD was 2.9 kJ/mol from the main method on average (4.2% of their free energies' mean size). In 189 reactions with no outer waters, ωB97M-V by Psi4 was 0.9 kJ/mol from the main method on average (1.3% of their free energies' mean size).", "runs": "The runs below include those on rival forms, whose warnings needn't apply to the forms that are used."}, "doubts": ["Some of these results are doubtful; see the notes after them."], "results": [{"model": "with 12 outer waters", "equation": "[Mn(C₂H₃O₂)(H₂O)₄]⁺ + H₂O ⇌ [Mn(C₂H₃O₂)(OH)(H₂O)₄] + H⁺", "known_error": "Against 183 pKa values of complexes and oxoacids that were measured, or follow from measured constants, ωB97M-V's values with 12 outer waters were 1.6 powers of ten off on average (26% of their mean size), with a mean error of −0.3. The other methods' average misses were: PBE0-D3(BJ) 2.2, r²SCAN-D4 2.6, CCSD(T) 2.1 (on 81). Between like-charged cases that differ only in the ion or the ligand, the 1548 changes were off by 55% of their measured mean size, and 90% of the 1221 of a power of ten or more had the right sign. Within one oxidation state, the 563 changes were off by 80% of their measured mean size, and 85% of the 362 of a power of ten or more had the right sign. The check of ωB97M-V, whose marks were 2 powers of ten, 50% and 85%, was missed. For the 50 with this case's charges, the mean error was −0.1, with a standard deviation of 2.5. For the 6 with this ion, the mean error was −0.4, with a standard deviation of 2.2. Too few have this ligand to give an error for those.", "scatter": "Independent searches of one solute's outer waters scatter by about 6 kJ/mol, which here is a standard deviation of about 1.4 in the value.", "pKa": {"ωB97M-V": 7.4, "PBE0-D3(BJ)": 7.9, "r²SCAN-D4": 5.8}, "agreement": "The 3 methods agree in sign, and span 2.1, or 28% of ωB97M-V's value. They share the structures and the model of the water, whose errors aren't in that spread."}, {"model": "with no outer waters", "equation": "[Mn(C₂H₃O₂)(H₂O)₄]⁺ + H₂O ⇌ [Mn(C₂H₃O₂)(OH)(H₂O)₄] + H⁺", "known_error": "Against 184 pKa values of complexes and oxoacids that were measured, or follow from measured constants, ωB97M-V's values with no outer waters were 3.7 powers of ten off on average (61% of their mean size), with a mean error of −1.6. The other methods' average misses were: PBE0-D3(BJ) 3.7, r²SCAN-D4 3.6, LC-ωPBE-D3(BJ) 3.8, CCSD(T) 4.3 (on 98). Between like-charged cases that differ only in the ion or the ligand, the 1583 changes were off by 91% of their measured mean size, and 87% of the 1256 of a power of ten or more had the right sign. Within one oxidation state, the 564 changes were off by 118% of their measured mean size, and 85% of the 363 of a power of ten or more had the right sign. The check of ωB97M-V, whose marks were 2 powers of ten, 50% and 85%, was missed. For the 50 with this case's charges, the mean error was −2.6, with a standard deviation of 3.1. For the 6 with this ion, the mean error was −0.8, with a standard deviation of 2.0. Too few have this ligand to give an error for those.", "pKa": {"ωB97M-V": 12.1, "PBE0-D3(BJ)": 14.3, "r²SCAN-D4": 12.1, "LC-ωPBE-D3(BJ)": 15.4}, "agreement": "The 4 methods agree in sign, and span 3.3, or 27% of ωB97M-V's value. They share the structures and the model of the water, whose errors aren't in that spread.", "in_another_continuum": {"ωB97M-V in C-PCM": 10.3}}], "free_energy's_parts_kJ_per_mol": {"ωB97M-V energy in a vacuum": 929.0, "ωB97M-V SMD solvation": 264.7, "the protons' cited hydration": -1112.5, "B3LYP-D4 nuclear motion, with spin and symmetry": -12.0, "total with no outer waters": 69.2, "ωB97M-V change to the model with outer waters": -26.9, "total with 12 outer waters": 42.3}, "species": [{"species": "[Mn(C₂H₃O₂)(H₂O)₄]⁺", "spin": "sextet", "spins_tried": ["sextet"], "ωB97M-V_⟨S²⟩": 8.752, "coordination_number": 6, "shape": "distorted octahedral", "opposite_each_other": ["H₂O and H₂O", "H₂O and carboxyl O of C₂H₃O₂", "H₂O and carboxyl O of C₂H₃O₂"], "bonds_to_the_centre": [{"donor": "carboxyl O of C₂H₃O₂", "B3LYP-D4_lengths_Å": [2.223, 2.265], "ωB97M-V_bond_orders": [0.16, 0.15]}, {"donor": "H₂O", "B3LYP-D4_lengths_Å": [2.196, 2.197, 2.22, 2.226], "ωB97M-V_bond_orders": [0.16, 0.15, 0.15, 0.15]}], "ωB97M-V_charges_e": {"Mn": 1.46, "C₂H₃O₂": -0.8, "H₂O, on average": 0.09}, "ωB97M-V_spin_on_the_centre": 4.81, "most_positive_proton": {"on": "O", "ωB97M-V_charge_e": 0.437, "B3LYP-D4_bond_length_Å": 0.971}, "ωB97M-V_levels_eV": {"highest filled": -9.389, "lowest empty": 0.424}, "ωB97M-V_dipole_D": 14.68, "ωB97M-V_SMD_solvation_energy_kJ_per_mol": -366.1, "B3LYP-D4_zero_point_energy_kJ_per_mol": 381.8, "symmetry_number": 2, "searched": {"relaxations by the learned potential": 528, "constitutions ranked by DFT": 39, "forms that DFT began to relax": 11}, "other_forms": [{"form": "[Mn(C₂H₃O₂)(H₂O)₅]⁺", "spin": "sextet", "shape": "octahedral", "donors": {"carboxyl O of C₂H₃O₂": 1, "H₂O": 5}, "free_energy_above_it_with_no_outer_waters_kJ_per_mol": {"ωB97M-V": 2.9, "PBE0-D3(BJ)": 2.6, "r²SCAN-D4": -0.6, "LC-ωPBE-D3(BJ)": 6.9}}, {"form": "[Mn(C₂H₃O₂)(H₂O)₃]⁺", "spin": "sextet", "shape": "trigonal bipyramidal", "donors": {"carboxyl O of C₂H₃O₂": 2, "H₂O": 3}, "free_energy_above_it_with_no_outer_waters_kJ_per_mol": {"ωB97M-V": 16.9, "PBE0-D3(BJ)": 12.5, "r²SCAN-D4": 17.3, "LC-ωPBE-D3(BJ)": 11.4}}], "B3LYP-D4_harmonic_wavenumbers_cm⁻¹": "43i 17 40 48 50 72 72 87 96 102 114 117 129 139 141 215 263 270 290 293 314 336 338 346 465 486 493 496 503 618 686 957 1016 1049 1346 1398 1423 1482 1523 1570 1573 1575 1575 3045 3128 3166 3751 3752 3754 3755 3824 3830 3830 3831", "B3LYP-D4_atoms_Å": "Mn 0.000 0.000 0.000; O 0.583 1.209 1.772; C 1.815 1.170 1.446; C 2.834 1.883 2.293; O 2.163 0.546 0.397; H 3.854 1.566 2.044; H 2.742 2.966 2.107; H 2.628 1.713 3.360; O -0.322 1.832 -1.223; O 0.142 -1.893 1.152; O -2.183 -0.157 0.182; O 0.415 -1.149 -1.826; H -0.651 2.614 -0.750; H -0.331 -1.333 -2.420; H -0.246 -1.893 2.042; H -2.743 0.295 -0.470; H -0.886 1.751 -2.009; H -0.190 -2.699 0.726; H -2.579 -1.034 0.312; H 1.125 -0.816 -2.399", "forms_compared_with_outer_waters": {"about": "Each is from its own search, and as DFT left it. Their free energies are by ωB97M-V and the learned potential's vibrations, and are unsure by about 10 kJ/mol. ", "forms": [{"form": "[Mn(C₂H₃O₂)(H₂O)₄]⁺", "spin": "sextet", "shape": "octahedral", "donors": {"carboxyl O of C₂H₃O₂": 2, "H₂O": 4}, "free_energy_kJ_per_mol": 0}, {"form": "[Mn(C₂H₃O₂)(H₂O)₅]⁺", "spin": "sextet", "shape": "octahedral", "donors": {"carboxyl O of C₂H₃O₂": 1, "H₂O": 5}, "free_energy_kJ_per_mol": 6}]}, "its_clusters_with_outer_waters": [{"hydrogen_bonds_given_to_the_outer_waters": 8, "hydrogen_bonds_taken_from_them": 6, "ωB97M-V_charge_on_them_e": 0.31, "B3LYP-D4_bonds_to_the_centre_Å": {"carboxyl O of C₂H₃O₂": [2.272, 2.328], "H₂O": [2.178, 2.194, 2.196, 2.235]}, "ωB97M-V_chemical_potential_less_that_with_no_outer_waters_kJ_per_mol": -13.1}], "the_first_cluster's_B3LYP-D4_atoms_Å": "Mn 0.000 0.000 0.000; O 0.689 0.740 2.096; C 1.878 0.896 1.666; C 2.975 1.290 2.614; O 2.123 0.679 0.440; H 3.863 1.643 2.076; H 2.616 2.056 3.315; H 3.248 0.400 3.206; O -0.469 2.042 -0.659; O 0.499 -2.059 0.712; O -2.111 -0.330 0.497; O 0.114 -0.645 -2.077; H -0.995 2.632 -0.061; H -0.509 -1.377 -2.307; H 0.335 -2.073 1.689; H -2.690 -0.230 -0.299; H -0.932 2.030 -1.528; H -0.088 -2.758 0.326; H -2.357 -1.201 0.910; H 1.014 -0.884 -2.436; O -1.526 2.572 -5.550; H -0.799 3.204 -5.670; H -1.422 1.944 -6.282; O 2.576 -1.139 -2.987; H 2.710 -2.039 -3.321; H 3.169 -1.066 -2.190; O -1.554 1.375 -3.072; H -0.861 0.683 -3.025; H -1.506 1.782 -3.969; O 0.179 -1.652 3.391; H 0.330 -0.712 3.151; H -0.741 -1.686 3.695; O -1.234 -3.854 -0.354; H -1.533 -3.440 -1.203; H -1.019 -4.778 -0.551; O -1.943 -2.397 -2.519; H -2.622 -1.698 -2.352; H -2.139 -2.764 -3.394; O 4.057 -0.882 -0.719; H 3.818 -1.731 -0.279; H 3.482 -0.226 -0.263; O 3.053 -3.133 0.546; H 2.130 -2.785 0.588; H 2.999 -3.917 -0.022; O -2.810 -2.707 1.569; H -2.286 -3.275 0.957; H -2.407 -2.836 2.441; O -1.840 3.604 1.099; H -2.000 2.882 1.757; H -2.720 3.870 0.793; O -2.006 1.393 2.712; H -2.225 0.793 1.965; H -1.038 1.290 2.780; O -3.415 -0.182 -1.884; H -2.888 0.479 -2.403; H -4.350 0.024 -2.035"}, {"species": "[Mn(C₂H₃O₂)(OH)(H₂O)₄]", "spin": "sextet", "spins_tried": ["sextet"], "ωB97M-V_⟨S²⟩": 8.752, "coordination_number": 6, "shape": "distorted octahedral", "opposite_each_other": ["H₂O and H₂O", "H₂O and OH", "H₂O and carboxyl O of C₂H₃O₂"], "bonds_to_the_centre": [{"donor": "carboxyl O of C₂H₃O₂", "B3LYP-D4_lengths_Å": [2.143], "ωB97M-V_bond_orders": [0.2]}, {"donor": "OH", "B3LYP-D4_lengths_Å": [2.043], "ωB97M-V_bond_orders": [0.29]}, {"donor": "H₂O", "B3LYP-D4_lengths_Å": [2.255, 2.283, 2.301, 2.445], "ωB97M-V_bond_orders": [0.14, 0.13, 0.13, 0.09]}], "ωB97M-V_charges_e": {"Mn": 1.43, "C₂H₃O₂": -0.77, "H₂O, on average": 0.02, "OH": -0.75}, "ωB97M-V_spin_on_the_centre": 4.79, "most_positive_proton": {"on": "O", "ωB97M-V_charge_e": 0.43, "B3LYP-D4_bond_length_Å": 0.971}, "ωB97M-V_levels_eV": {"highest filled": -8.76, "lowest empty": 0.595}, "ωB97M-V_dipole_D": 7.48, "ωB97M-V_SMD_solvation_energy_kJ_per_mol": -132.2, "B3LYP-D4_zero_point_energy_kJ_per_mol": 417.2, "symmetry_number": 1, "searched": {"relaxations by the learned potential": 176, "constitutions ranked by DFT": 15, "forms that DFT began to relax": 9}, "other_forms": [{"form": "[Mn(C₂H₃O₂)(OH)(H₂O)₃]", "spin": "sextet", "shape": "octahedral", "donors": {"carboxyl O of C₂H₃O₂": 2, "H₂O": 3, "OH": 1}, "free_energy_above_it_with_no_outer_waters_kJ_per_mol": {"ωB97M-V": -14.6, "PBE0-D3(BJ)": -11.7, "r²SCAN-D4": -8.6, "LC-ωPBE-D3(BJ)": -18.1}}, {"form": "[Mn(C₂H₃O₂)(OH)(H₂O)₂]", "spin": "sextet", "shape": "trigonal bipyramidal", "donors": {"carboxyl O of C₂H₃O₂": 2, "OH": 1, "H₂O": 2}, "free_energy_above_it_with_no_outer_waters_kJ_per_mol": {"ωB97M-V": -9.0, "PBE0-D3(BJ)": -10.9, "r²SCAN-D4": -3.7, "LC-ωPBE-D3(BJ)": -18.1}}, {"form": "[Mn(C₂H₃O₂)(OH)(H₂O)₃]", "spin": "sextet", "shape": "trigonal bipyramidal", "donors": {"carboxyl O of C₂H₃O₂": 1, "H₂O": 3, "OH": 1}, "free_energy_above_it_with_no_outer_waters_kJ_per_mol": {"ωB97M-V": -9.2, "PBE0-D3(BJ)": -12.9, "r²SCAN-D4": -7.7, "LC-ωPBE-D3(BJ)": -15.5}}], "B3LYP-D4_harmonic_wavenumbers_cm⁻¹": "30 46 53 57 62 67 79 85 101 107 119 134 143 172 184 191 208 225 258 276 321 322 335 364 399 420 447 474 485 496 513 604 636 667 752 888 953 1021 1046 1344 1401 1420 1460 1528 1567 1574 1580 1602 3040 3124 3162 3372 3438 3561 3759 3806 3807 3808 3821 3836", "B3LYP-D4_atoms_Å": "Mn 0.000 0.000 0.000; O 0.510 1.661 -1.254; C 1.268 1.613 -2.280; C 1.431 2.883 -3.085; O 1.851 0.558 -2.657; H 1.409 3.767 -2.433; H 2.355 2.864 -3.677; H 0.577 2.958 -3.780; O 0.708 1.015 1.886; O -1.940 -0.008 0.638; O -0.282 -1.168 -1.963; O 2.178 -0.653 -0.198; O -0.386 -2.100 1.190; H 2.314 -0.371 -1.134; H 1.520 0.657 2.279; H -1.242 -1.605 1.226; H 0.481 -0.822 -2.474; H -2.619 -0.047 -0.050; H -0.051 -2.107 2.100; H 2.321 -1.612 -0.189; H 0.065 1.051 2.612; H -0.145 -2.126 -1.904", "forms_compared_with_outer_waters": {"about": "Each is from its own search, and as DFT left it. Their free energies are by ωB97M-V and the learned potential's vibrations, and are unsure by about 10 kJ/mol. ", "forms": [{"form": "[Mn(C₂H₃O₂)(OH)(H₂O)₄]", "spin": "sextet", "shape": "octahedral", "donors": {"carboxyl O of C₂H₃O₂": 1, "H₂O": 4, "OH": 1}, "free_energy_kJ_per_mol": 0}, {"form": "[Mn(C₂H₃O₂)(OH)(H₂O)₃]", "spin": "sextet", "shape": "octahedral", "donors": {"carboxyl O of C₂H₃O₂": 2, "H₂O": 3, "OH": 1}, "free_energy_kJ_per_mol": 10}, {"form": "[Mn(C₂H₃O₂)(OH)(H₂O)₃]", "spin": "sextet", "shape": "trigonal bipyramidal", "donors": {"carboxyl O of C₂H₃O₂": 1, "H₂O": 3, "OH": 1}, "free_energy_kJ_per_mol": 29}]}, "its_clusters_with_outer_waters": [{"hydrogen_bonds_given_to_the_outer_waters": 7, "hydrogen_bonds_taken_from_them": 7, "ωB97M-V_charge_on_them_e": -0.11, "B3LYP-D4_bonds_to_the_centre_Å": {"carboxyl O of C₂H₃O₂": [2.206], "OH": [2.118], "H₂O": [2.22, 2.222, 2.29, 2.292]}, "ωB97M-V_chemical_potential_less_that_with_no_outer_waters_kJ_per_mol": -38.0}], "the_first_cluster's_B3LYP-D4_atoms_Å": "Mn 0.000 0.000 0.000; O 0.149 1.715 -1.379; C 1.104 2.158 -2.091; C 0.912 3.478 -2.800; O 2.217 1.563 -2.203; H 1.324 4.271 -2.153; H 1.464 3.497 -3.749; H -0.151 3.692 -2.969; O 0.140 1.384 1.822; O -2.113 -0.101 0.104; O 0.035 -1.397 -1.727; O 2.207 0.176 0.157; O 0.112 -1.765 1.455; H 2.531 0.524 -0.699; H 0.672 2.195 1.609; H -0.792 -2.141 1.558; H 0.863 -1.397 -2.266; H -2.531 0.077 -0.751; H 0.445 -1.462 2.330; H 2.803 -0.530 0.496; H -0.773 1.692 2.017; H -0.187 -2.338 -1.526; O 3.498 -1.774 1.537; H 4.450 -1.956 1.522; H 3.055 -2.602 1.234; O 1.586 -0.503 3.386; H 1.208 0.274 2.922; H 2.346 -0.789 2.841; O -1.849 3.447 -0.586; H -1.171 2.815 -0.925; H -2.198 3.013 0.224; O -0.130 5.384 0.211; H -0.824 4.728 -0.069; H -0.548 5.915 0.905; O 2.303 -1.015 -3.205; H 2.341 -0.088 -2.873; H 3.090 -1.443 -2.836; O 1.767 -3.778 0.686; H 1.734 -4.495 1.359; H 1.142 -3.084 1.008; O -2.384 -2.574 0.832; H -2.411 -1.603 0.525; H -3.207 -2.748 1.310; O -0.679 -3.939 -0.933; H -1.328 -3.593 -0.280; H 0.136 -4.100 -0.416; O 1.746 -5.865 2.526; H 1.917 -5.575 3.436; H 0.883 -6.306 2.573; O 1.642 3.543 1.180; H 1.039 4.267 0.869; H 2.110 3.914 1.942; O -2.550 1.917 1.651; H -2.498 1.081 1.069; H -3.347 1.840 2.195; O 4.276 2.525 -3.719; H 3.523 2.198 -3.167; H 5.046 2.033 -3.398"}], "notes_on_the_results": {"doubts": ["[Mn(C₂H₃O₂)(H₂O)₄]⁺: In a cluster with outer waters: It has an imaginary wavenumber of 112i cm⁻¹, which was counted as real, so it may not be a minimum."]}, "run_times": ["a search by a learned potential (OrbMol-v2, with a cheap continuum), with single points by B3LYP-D4 in C-PCM water in PySCF, 2 runs (3 to 26 atoms): 18 to 535 s each on 8 vCPUs (AMD EPYC).", "relaxation of the likeliest forms by B3LYP-D4 in C-PCM water, in PySCF, 3 runs (19 to 23 atoms): 94 to 1,440 s each on 8 vCPUs (AMD EPYC).", "a search by a learned potential (OrbMol-v2, with a cheap continuum), with single points and forces by B3LYP-D4 in C-PCM water in PySCF, 3 runs (22 to 26 atoms): 524 to 609 s each on 8 vCPUs (AMD EPYC, Intel Xeon).", "relaxation of the likeliest forms by B3LYP-D4 in C-PCM water, in PySCF (26 atoms): 458 s on 16 vCPUs (AMD EPYC).", "relaxation of the likeliest forms by B3LYP-D4 in C-PCM water, in PySCF (3 atoms): 17 s on 4 vCPUs (AMD EPYC).", "vibrations by B3LYP-D4 in C-PCM water, in PySCF (3 atoms): 5 s on 4 vCPUs (AMD EPYC).", "def2-TZVPD single points in PySCF, in four functionals in SMD water, and in ωB97M-V also in C-PCM and a vacuum, 12 runs (3 to 26 atoms): 11 to 1,533 s each on 4 vCPUs (AMD EPYC, Intel Xeon).", "vibrations by B3LYP-D4 in C-PCM water, in PySCF, 7 runs (16 to 23 atoms): 214 to 672 s each on 16 vCPUs (AMD EPYC, Intel Xeon).", "a search of outer waters by a learned potential (OrbMol-v2, with a cheap continuum), 5 runs (55 to 59 atoms): 595 to 1,301 s each on 32 vCPUs (AMD EPYC, Intel Xeon).", "relaxation with outer waters by B3LYP-D4 in C-PCM water, in PySCF, 2 runs (58 to 59 atoms): 794 to 1,023 s each on 32 vCPUs (AMD EPYC).", "def2-TZVPD single points in PySCF, in three functionals in SMD water, 5 runs (55 to 59 atoms): 955 to 1,536 s each on 32 vCPUs (AMD EPYC).", "relaxation with outer waters by B3LYP-D4 in C-PCM water, in PySCF, 3 runs (55 to 56 atoms): 1,022 to 1,965 s each on 16 vCPUs (AMD EPYC).", "vibrations with outer waters by B3LYP-D4 in C-PCM water, in PySCF, 7 runs (56 to 58 atoms): 1,704 to 2,579 s each on 32 vCPUs (AMD EPYC, Intel Xeon)."]}